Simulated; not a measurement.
{"step": "Al(Me-amd)Cl* → Al(Me-amd)* + Cl*", "abbreviations": {"Me-amd": "N,N'-dimethylacetamidinate, C4H9N2"}, "face": "RuAl(110)", "about": "Part of a network of reactions for the thermal atomic layer deposition of RuAl on itself. The slab was cut from the crystal at rev-vdW-DF2's lattice (a = 2.993 Å), and is 6.3 Å thick, with its lowest 50% of atoms held and Al and Ru outermost. In rev-vdW-DF2 its surface energy is 42% above that of the lowest face that was tried, (100), at chemical potentials midway between those of the film's equilibria with its two neighbouring solids. In rev-vdW-DF2's tests of this slab with Cl, CO and an adatom, a finer k-mesh than the energies' moved an energy of adsorption by up to 0.007 eV (0.4%), a wider cell (where the site was the same) by 0.01 eV (0.6%), and more held layers by 0.05 eV (2.7%), where the percentages are of those energies' mean size. The clean slab has no moment in rev-vdW-DF2, but r²SCAN+rVV10 has a magnetic state that is 1 meV an atom lower, which isn't used.", "method": "Plane-wave PAW DFT in our DFT code. rev-vdW-DF2 made the structures and vibrations, from starts that learned potentials proposed, and r²SCAN+rVV10, optB88-vdW and RPBE are single points on those structures. optB88-vdW is close kin to rev-vdW-DF2, so their agreement shows little, and RPBE has no dispersion, so it binds large fragments too weakly. A star marks what is adsorbed. Each fragment is alone in its cell on a clean face, where a film that grows is crowded and rough. Energies are electronic, with no zero-point energy unless they say so. The slab is Al32Ru32, with its lowest 32 atoms held, in a cell of 1.01 nm² by 25 Å, with a dipole correction. Its k-mesh is 2×2 shifted for structures and 3×3 for energies, which are extrapolated from a Gaussian smearing of 0.2 eV. Each energy had a search for lower electronic states. rev-vdW-DF2's also tested for a magnet, and the other methods have spin only where it found one. Wavenumbers are with the slab held still, so by the reduced mass the stretch of a bond to one of its atoms is too low, by up to about half where that atom is much the lighter. Reactants and products are each at their lowest found, and apart, from runs that aren't among those timed here. Atoms count as bonded within 1.22 times the sum of their covalent radii plus 0.1 Å, and hollows of different stacking aren't told apart.", "search": "The learned potential PET-MAD began 18 scans and 40 guesses with the bonds half made, and refined the lowest, which it also tried at 24 other places. Another learned potential climbed from 32 copies of the lowest tops. DFT tried 3 of the lowest paths, and a lower one may exist. Moves between sites and conformers are taken to be faster than the step. One calculator jumped between all these structures, which is the likely cause of any warning on its trajectory's energy.", "known_errors": ["Against 15 barriers of small molecules on Ru, Rh, Ir and NiAl, derived from measurements (three are those of functionals that match molecular beams, one of them RPBE), the mean absolute error was 0.41 eV (46% of the mean size) in rev-vdW-DF2, 0.50 (55%) in r²SCAN+rVV10, 0.35 (39%) in optB88-vdW and 0.16 (18%) in RPBE. On average rev-vdW-DF2 put the 7 from the gas 0.56 eV (77%) too low, the 5 splittings on the surface 0.29 eV (31%) too low and the 3 recombinations 0.28 eV (22%) too high. In rev-vdW-DF2, 29 differences between them of over 0.2 eV (0.87 on average) were 58% off, and 86% had the right sign. So rev-vdW-DF2 missed our pass mark (0.2 eV and 25%, with differences under 50% off and 85% right in sign). RPBE met it. Trends between faces are barely tested. No measured case had a halogen, a precursor or a large ligand, or was on Mo or a silicide.", "In all 26 whole reactions that were checked against tabulated enthalpies (of metal halides, carbonyls and RuO₄), all four methods put the way from the gaseous precursor to the film too far uphill, by a mean 1.6 to 1.9 eV a molecule (47% to 57% of the mean size). Their spread doesn't show this error, and how it's shared among the steps is unknown.", "A random 162 steps were searched again on PET-MAD alone, about three times as hard and from another seed. In rev-vdW-DF2 its top was over 0.1 eV lower (about 14% of a typical barrier) in 24, and that much higher in 11. Only 10 of the lower ones were converged saddles that lead to the products, and those were at most 0.5 eV lower.", "As a test of the program alone, VASP made r²SCAN+rVV10 single points on the same structures for 1099 steps of smaller fragments without spin. Its barriers differed from our DFT code's by a mean 0.004 eV (0.6% of their mean size), and by at most 0.03."], "outcome": "The top is a saddle that was converged on DFT's forces, with a negative curvature along its mode. DFT relaxations from its two sides gave the structures before and after it. Those could stop at 0.05 eV/Å, so either may be a shelf and no true minimum.", "top_above_the_reactants_eV": {"rev-vdW-DF2": 0.16, "r²SCAN+rVV10": 0.17, "optB88-vdW": 0.2, "RPBE": -0.19, "range": "0.39 eV, 217% of their mean size (0.04 eV without RPBE)"}, "reaction_energy_eV": {"rev-vdW-DF2": 0.12, "r²SCAN+rVV10": 0.11, "optB88-vdW": 0.2, "RPBE": -0.23, "range": "0.43 eV, 261% of their mean size (0.09 eV without RPBE)", "signs": "differ, but only by RPBE's"}, "rates": {"about": "By transition-state theory, at kT/h over the highest in free energy of the top and the two sides, with no tunnelling, diffusion or count of equivalent paths. Where two fragments meet, a constant is per site, and is to be multiplied by both coverages. The adsorbate's atoms vibrate harmonically on a rigid slab, with imaginary modes and those under 50 cm⁻¹ raised to that, which understates the entropy of what is loosely bound.", "°C": [200, 300, 400], "forward": {"rev-vdW-DF2_zero_point_change_to_the_top_eV": -0.01, "rev-vdW-DF2_prefactor_over_the_top_at_300_°C_per_s": "2.0e+13", "log10_rate_constant_per_s": {"rev-vdW-DF2": [11.7, 12.0, 12.2], "r²SCAN+rVV10": [11.6, 11.9, 12.2], "optB88-vdW": [11.3, 11.7, 12.0], "RPBE": [13.0, 13.1, 13.1], "range": [1.7, 1.4, 1.1], "range_without_RPBE": [0.4, 0.3, 0.2]}}, "backward": {"rev-vdW-DF2_zero_point_change_to_the_top_eV": 0.0, "rev-vdW-DF2_prefactor_over_the_top_at_300_°C_per_s": "4.8e+12", "log10_rate_constant_per_s": {"rev-vdW-DF2": [12.2, 12.3, 12.4], "r²SCAN+rVV10": [12.1, 12.2, 12.3], "optB88-vdW": [12.7, 12.7, 12.7], "RPBE": [9.8, 10.3, 10.7], "range": [2.9, 2.4, 2.0], "range_without_RPBE": [0.6, 0.5, 0.4]}}}, "in_rev-vdW-DF2": {"apart": {"Al(Me-amd)Cl*": "Al to 2 Al and 2 Ru; N to 1 Ru", "Al(Me-amd)*": "Al to 2 Al and 2 Ru", "Cl*": "Cl to 1 Al and 2 Ru"}, "along_the_path": {"before": {"eV_against_the_top_on_the_structures_mesh": -0.13, "parting_Al1–Cl17_Å": 2.27, "bonded": "Al to 2 Al and 2 Ru; Cl to 1 Ru"}, "top": {"eV_against_the_top_on_the_structures_mesh": 0.0, "parting_Al1–Cl17_Å": 2.64, "bonded": "Al to 2 Al and 2 Ru; Cl to 1 Ru"}, "after": {"eV_against_the_top_on_the_structures_mesh": -0.18, "parting_Al1–Cl17_Å": 3.27, "bonded": "Al to 2 Al and 2 Ru; Cl to 2 Ru"}}, "at_the_top": {"bonds_to_the_slab_Å": {"Al1–Ru(s)": [2.49, 2.53], "Al1–Al(s)": [2.91, 2.94], "Cl17–Ru(s)": [2.45]}, "own_bonds_Å": {"Al1–N6": 1.92, "C2–N6": 1.44, "Al1–C7": 2.34, "N6–C7": 1.34, "C7–C8": 1.49, "Al1–N12": 1.93, "C7–N12": 1.34, "N12–C13": 1.44, "Al1–Cl17": 2.64}, "bader_charge_e": 0.59, "bader_charges_e": {"Al1": 2.04, "C2": 0.37, "N6": -1.36, "C7": 0.99, "C8": 0.02, "N12": -1.36, "C13": 0.37, "Cl17": -0.62}, "work_function_eV": {"clean": 4.91, "with_it": 3.71}, "d_band_centre_of_the_bonded_atoms_when_clean_eV": -0.83, "largest_move_of_a_slab_atom_Å": 0.18, "wavenumbers_cm-1": "86i 36 38 44 51 64 74 92 103 114 133 161 197 204 243 259 285 332 503 556 583 588 799 934 1009 1067 1086 1104 1125 1139 1257 1348 1383 1402 1418 1425 1438 1440 1443 1445 1492 1513 2893 2896 2940 2948 2953 2966 2986 3010 3056", "structure_Å": "Al1 0.00 0.00 2.01; C2 -1.47 2.06 3.97; H3 -0.94 3.02 4.12; H4 -1.99 1.80 4.91; H5 -2.23 2.22 3.19; N6 -0.58 1.00 3.54; C7 0.49 0.59 4.22; C8 0.88 1.11 5.57; H9 1.65 0.49 6.04; H10 0.00 1.15 6.23; H11 1.26 2.14 5.47; N12 1.18 -0.30 3.50; C13 2.41 -0.95 3.89; H14 3.13 -0.25 4.35; H15 2.89 -1.37 3.00; H16 2.24 -1.78 4.60; Cl17 -1.52 -2.13 2.36; Al(s) -1.74 1.18 -0.04; Al(s) 1.67 -1.22 -0.05; Ru(s) -0.95 -1.31 0.12; Ru(s) 0.87 1.26 0.00"}}, "notes": ["In RPBE the top lies below the reactants or the products, so the barrier is only the rise to the higher of those."], "run_times": ["a search for a fragment's poses with the learned potential PET-MAD (81 atoms): 516 s on 16 vCPUs (AMD EPYC).", "a search for a step's saddles with the learned potential PET-MAD (81 atoms): 684 s on 16 vCPUs (AMD EPYC).", "rev-vdW-DF2 search for a saddle and its ends in our DFT code, with the learned potential PET-MAD choosing the steps, 2 runs (81 atoms): 263 to 489 s each on 16 vCPUs (AMD EPYC, Intel Xeon).", "rev-vdW-DF2 relaxation of a slab in our DFT code (64 atoms): 22 s on 16 vCPUs (AMD EPYC).", "rev-vdW-DF2 single point on a slab in our DFT code, with a search for lower electronic states, 3 runs (64 to 81 atoms): 15 to 615 s each on 16 vCPUs (AMD EPYC, Intel Xeon).", "r²SCAN+rVV10 single point on a slab in our DFT code, with a search for lower electronic states, 2 runs (64 to 81 atoms): 202 s each on 16 vCPUs (Intel Xeon).", "optB88-vdW single point on a slab in our DFT code, with a search for lower electronic states, 2 runs (64 to 81 atoms): 29 to 35 s each on 16 vCPUs (AMD EPYC).", "RPBE single point on a slab in our DFT code, with a search for lower electronic states, 2 runs (64 to 81 atoms): 24 to 94 s each on 16 vCPUs (AMD EPYC, Intel Xeon).", "searches for saddles and their ends with a learned potential, and not DFT (81 atoms): 27 s on one shared H100.", "rev-vdW-DF2 force constants of an adsorbate by finite differences in our DFT code, 3 runs (81 atoms): 322 to 416 s each on 16 vCPUs (AMD EPYC)."]}